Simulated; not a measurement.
{"formula": "CaAcZn2", "space_group": "Fm-3m", "property": "orbital make-up of the electronic states", "method": {"name": "r²SCAN, with Löwdin's projections of the states", "program": "our DFT code", "known_error": "In our tests on 61 crystals, our DFT code and VASP agreed within 0.05 eV on a centre and 1 point on a share nine times in ten, but another choice of orbitals often changes a share by 10 to 60% of itself, and typically moves a centre by 0.1 eV, or by 0.3 for an early metal's d and 0.7 for a metal's p."}, "notes": ["Our DFT code projects the states on free atoms' orbitals, made orthogonal by Löwdin's method, and our own script averages over energy, so counts and shares are approximate.", "A shell's centre is the mean energy of the middle 80% of its filled states, over all its element's atoms, and its marks are the means around their 10% and 90% points. Its count includes its share of the bonds, so a formally empty shell has one too.", "In our tests against measurement (in arXiv:1505.05245 and arXiv:2007.11150), r²SCAN put the d states of Zn and Cd 1.6 to 3.2 eV too high.", "Energies are from the Fermi level, and states are counted down to −12 eV, or −17 for Ac 6d and Zn 3d. A shell may have gaps between its marks, so its centre is a mean and needn't be a level. Weight in a distant band can pull a mark far out, and the centre too.", "Densities of states are of both spins, and are converged to about 5%, except beside narrow peaks and in dips. Those at the Fermi level are averaged over about 0.1 eV, so beside a steep edge they take in its tail.", "The rest of the states lies in shells that aren't named, such as most elements' outer s, or in no orbital, as between the atoms. Most metals' empty p shells aren't projected on, so their neighbours' counts and shares take in part of that weight.", "The empty d shell of Ca is projected on for the shares, and not for the counts.", "The d shells of Ca and Ac are wide enough to take in part of the neighbours' states, so their weight in the filled states and at the Fermi level can be too high.", "The f shell of Ac is empty in the free atom, so its count is mixed in from other states, and its weight in the filled states and at the Fermi level depends much on the projection.", "The values leave out spin–orbit coupling."], "values": {"filled_shells": {"Ac 6d": {"electrons_per_atom": 3.4, "centre_eV": -1.7, "lower_mark_eV": -4.3, "upper_mark_eV": -0.3}, "Ac 5f": {"electrons_per_atom": 0.5, "centre_eV": -1.35, "lower_mark_eV": -4.8, "upper_mark_eV": -0.1}, "Zn 3d": {"electrons_per_atom": 10.0, "centre_eV": -7.19, "lower_mark_eV": -7.3, "upper_mark_eV": -7.1}}, "states_at_the_fermi_level_per_eV_per_atom": 0.63, "mean_states_per_eV_per_atom_in_ranges_from_the_fermi_level": {"−1.5 to 0 eV": 0.69, "−0.3 to 0 eV": 0.65, "0 to 0.3 eV": 0.6, "0 to 1.5 eV": 0.58}, "shares_at_the_fermi_level_percent": {"Ac 6d": 39, "Ca 3d": 14, "Ac 5f": 11, "Zn 3d": 1, "the rest": 34}, "states_at_the_fermi_level_per_eV_per_atom_of_its_element": {"Ca 3d": 0.36, "Ac 6d": 1.0, "Ac 5f": 0.29, "Zn 3d": 0.008}}, "structure": {"cell": {"a": 7.595}, "sites": [["Ca", "4a", 0, 0, 0], ["Ac", "4b", 0.5, 0.5, 0.5], ["Zn", "8c", 0.25, 0.25, 0.25]], "relaxed_in": "r²SCAN", "starting_structure": "a calculated one from the Materials Project"}, "ground_state": {"method": "r²SCAN", "program": "our DFT code", "energy_above_hull_meV_per_atom": 0, "magnetic_order": "none"}, "notes_on_the_results": {"notes": ["Within 1.5 eV of the Fermi level the density of states, per eV and atom and averaged over about 0.1 eV, is highest (0.88) at −1.10 eV. It stays above half of that from −1.48 to +1.38 eV. Within 1.5 eV of the Fermi level it is lowest (0.35) at the upper end of that range."]}, "run_times": {"this_property": ["Our DFT code, r²SCAN single point with density of states, 2 runs (4 atoms, 8×8×8 k-mesh, 15×15×15 k-mesh for the density of states): 7 to 8 s each on 4 vCPUs (AMD EPYC).", "Of these, the runs added for the analysis of the shells (methods run: r²SCAN) used 32 vCPU-seconds.", "Of these, the runs added for the analysis of the Fermi level (methods run: r²SCAN) used 28 vCPU-seconds.", "A calculation may also rest on runs that weren't added for it."]}}